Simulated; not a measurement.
{"formula": "La2Si2O7", "space_group": "C2/m", "property": "large polarons", "method": {"name": "r²SCAN, by Fröhlich's model and Feynman's solution of it, from the band masses, the Born charges and the vibrations at Γ", "program": "dft", "known_error": "In our tests on six simple semiconductors and halides, the electrons' coupling lay within 20% of the value that follows from measurements in five (listed by Devreese, arXiv:cond-mat/0004497) and was half of it in CuCl (whose measured phonon we took from memory), and holes, edges of d or f bands and compounds of Pb, Bi or Po weren't tested."}, "notes": ["Masses are in electron masses, at the polar phonons' energy from each band edge, and α is the Fröhlich coupling. The model leaves out short-range forces, which can trap a carrier whatever its α.", "Here k is in the reciprocal vectors of the cell that is given.", "The remaining notes are on the crystal's structure and ground state.", "The gap in r²SCAN is typically 20 to 30% too narrow, by our tests."], "caution": "Some of these results are doubtful; see the notes after them.", "structure": {"cell": {"a": 7.269, "b": 9.497, "c": 4.771, "beta": 100.81}, "sites": [["La", "4g", 0, 0.3029, 0], ["Si", "4i", 0.2116, 0, 0.4194], ["O", "2c", 0, 0, 0.5], ["O", "4i", 0.3647, 0, 0.7146], ["O", "8j", 0.2344, 0.1415, 0.2347]], "relaxed_in": "r²SCAN", "starting_structure": "a calculated one from the Alexandria database"}, "values": {"electron_frohlich_coupling": 2.85, "electron_polaron_binding_meV": 187, "electron_polaron_mass_m_e": 1.3, "hole_frohlich_coupling": null, "hole_polaron_binding_meV": null, "hole_polaron_mass_m_e": null, "mean_longitudinal_polar_phonon_meV": 63}, "ground_state": {"method": "r²SCAN", "program": "dft", "energy_above_hull_meV_per_atom": 62, "magnetic_order": "none"}, "notes_on_the_results": {"notes": ["ε∞ is 3.17 and ε₀ is 10.6, and 1/ε∞ − 1/ε₀, as a mean over directions, is 0.221. The longitudinal polar modes that screen most lie between 33 and 130 meV. One mean stands for them only roughly.", "Electrons, at Γ: the conductivity mass is 0.70, and α uses ⟨√m⟩² = 0.71. Summed over the polar modes, α is 2.85, and with a mean phonon of 63 meV the length √(ħ/2mω) is 9.2 Å. The polaron is bound by 187 meV, and its mass is 1.3.", "Holes, at the zone-boundary point k = (0, 0, 0.5): the conductivity mass is 2.4, and α uses ⟨√m⟩² = 2.7. Summed over the polar modes, α is 5.63, and with a mean phonon of 63 meV the length √(ħ/2mω) is 4.7 Å. The polaron is bound by 392 meV, and its mass is 20. With the band's anisotropy, the coupling is taken to add to the polaron's mass as α = 6.30 would in a round band. By direction and band, the masses run from about 1.4 to 7.4 or more, so one mass stands for them only roughly. The polaron's binding and mass are unsure, since so strongly coupled a carrier may well trap itself and hop, which a large polaron's model doesn't describe. None of these numbers for the holes counts as a value, since in r²SCAN another valley at the zone-boundary point k = (0, 1, 0.5), or a flat stretch of the band, lies within 0.05 eV of their edge, and the model leaves that out.", "The remaining notes are on the crystal's structure and ground state.", "The crystal lies 62 meV per atom above another structure of this formula, in space group P4_1."]}, "run_times": {"this_property": ["r²SCAN DFPT Γ-point phonons, permittivity and Born charges with their ground state (11 atoms, 75 k-points, further k-points of its own for the field's response): 17 s on 16 vCPUs (AMD EPYC).", "r²SCAN single point with band energies, 5 runs (11 atoms, 75 k-points): from 9 s (bands at 15 k-points) to 14 s (bands at 105 k-points) on 4 vCPUs (AMD EPYC), summing to 57 s.", "Together these used 8.3 vCPU-minutes."]}}